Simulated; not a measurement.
{"formula": "SrZrO3", "space_group": "Imma", "property": "orbital make-up of the electronic states", "method": {"name": "r²SCAN, with Löwdin's projections of the states", "program": "our DFT code", "known_error": "In our tests on 61 crystals, our DFT code and VASP agreed within 0.05 eV on a centre and 1 point on a share nine times in ten, but another choice of orbitals often changes a share by 10 to 60% of itself, and typically moves a centre by 0.1 eV, or by 0.3 for an early metal's d and 0.7 for a metal's p."}, "notes": ["Our DFT code projects the states on free atoms' orbitals, made orthogonal by Löwdin's method, and our own script averages over energy, so counts and shares are approximate.", "A shell's centre is the mean energy of the middle 80% of its filled states, over all its element's atoms, and its marks are the means around their 10% and 90% points. Its count includes its share of the bonds, so a formally empty shell has one too.", "What a shell has below the lowest energy that is counted, as in the 2s bands of N, O and F, is left out, so its count can be short.", "Energies are from the valence-band top, and states are counted down to −12 eV. A shell may have gaps between its marks, so its centre is a mean and needn't be a level. Weight in a distant band can pull a mark far out, and the centre too.", "The shares of the highest filled and the lowest empty state are means over any states that are degenerate with them. Those within 0.3 eV can differ, since a flatter band nearby can outweigh that state.", "The rest of the states lies in shells that aren't named, such as most elements' outer s, or in no orbital, as between the atoms. Most metals' empty p shells aren't projected on, so their neighbours' counts and shares take in part of that weight.", "The empty d shell of Sr is projected on for the shares, and not for the counts.", "The d shell of Sr is wide enough to take in part of the neighbours' states, so its weight in the filled states can be too high.", "The remaining notes are on the crystal's structure and ground state.", "The gap in r²SCAN is typically 20 to 30% too narrow, by our tests."], "structure": {"cell": {"a": 5.825, "b": 8.181, "c": 5.843}, "sites": [["Sr", "4e", 0, 0.25, 0.4895], ["Zr", "4a", 0, 0, 0], ["O", "4e", 0, 0.25, 0.9179], ["O", "8g", 0.25, 0.0451, 0.25]], "relaxed_in": "r²SCAN", "starting_structure": "a calculated one from the Materials Project"}, "values": {"filled_shells": {"Zr 4d": {"electrons_per_atom": 1.8, "centre_eV": -2.66, "lower_mark_eV": -3.5, "upper_mark_eV": -1.4}, "O 2p": {"electrons_per_atom": 5.1, "centre_eV": -1.58, "lower_mark_eV": -3.2, "upper_mark_eV": -0.3}}, "shares_within_0.3_eV_of_the_valence_band_top_percent": {"O 2p": 95, "Sr 4d": 2, "the rest": 2}, "shares_within_0.3_eV_of_the_conduction_band_bottom_percent": {"Zr 4d": 87, "Sr 4d": 8, "O 2p": 3, "the rest": 2}, "shares_of_the_highest_filled_state_percent": {"O 2p": 96, "Sr 4d": 3, "the rest": 1}, "shares_of_the_lowest_empty_state_percent": {"Zr 4d": 86, "Sr 4d": 10, "O 2p": 2, "the rest": 2}}, "ground_state": {"method": "r²SCAN", "program": "our DFT code", "energy_above_hull_meV_per_atom": 0, "magnetic_order": "none"}, "run_times": {"this_property": ["Our DFT code, r²SCAN single point with density of states, 2 runs (10 atoms, 6×6×6 k-mesh, 14×14×14 k-mesh for the density of states): 18 to 22 s each on 16 vCPUs (AMD EPYC).", "Of these, the runs added for the analysis of the shells (methods run: r²SCAN) used 4.8 vCPU-minutes.", "Of these, the runs added for the analysis of the band edges (methods run: r²SCAN) used 5.9 vCPU-minutes.", "A calculation may also rest on runs that weren't added for it."]}}